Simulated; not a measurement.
{"formula": "KNiU2S4", "space_group": "Cmcm", "property": "band gap", "method": {"name": "HSE06, without phonons or spin–orbit coupling", "program": "dft", "known_error": "We have no test on such magnets, and in our tests on four magnetic dioxides of actinides HSE06 missed the measured gap by 0.3 eV on average."}, "notes": ["The least direct gap is taken within one spin.", "HSE06 can open a false gap in a magnetic chalcogenide, pnictide or intermetallic compound of V, Cr, Fe, Co or Ni that is really a metal, or make a real gap far too wide: in one of our tests three times the measured one.", "HSE06 with spin–orbit coupling isn't set up here for magnets.", "Spin–orbit coupling, which is left out, splits a partly filled f shell, and may change this gap markedly.", "Coordinates of k are in the reciprocal axes of the conventional cell.", "The remaining notes are on the crystal's structure and ground state.", "A partly filled 5f shell has several states in r²SCAN, and a calculation can end in one that is up to 0.1 eV per atom above the lowest, with another gap and another ranking of the magnetic orders. In our tests, r²SCAN's volumes for metals with moments on uranium ran from 4% too small to 7% too large.", "DFT can miss strong correlation in the 5f bands of uranium, so the real states at the Fermi level may be quite different.", "Without a U, r²SCAN can turn an insulating sulfide or selenide with moments into a metal, as r²SCAN did GaV₄S₈ in our tests, though most such metals had no gap in HSE06 either.", "r²SCAN can give a metal moments that are too large, or that the real one lacks, and can choose the wrong order."], "caution": "Some of these results are doubtful; see the notes after them.", "structure": {"cell": {"a": 3.92, "b": 13.744, "c": 13.551}, "sites": [["K", "4c", 0, 0.1025, 0.25], ["Ni", "4c", 0, 0.8349, 0.25], ["U", "8f", 0, 0.3644, 0.0621], ["S", "4a", 0, 0, 0], ["S", "4c", 0, 0.4238, 0.25], ["S", "8f", 0, 0.2641, 0.6167]], "relaxed_in": "r²SCAN", "starting_structure": "a calculated one from the Alexandria database"}, "values": {"band_gap_eV": 0.35, "gap_type": "between opposite spins", "valence_top_at": "Γ", "conduction_bottom_at": "zone-boundary point k = (0, 1, 0)", "least_direct_gap_eV": 0.7, "least_direct_gap_at": "zone-boundary point k = (0, 1, 0)", "band_gap_with_spin_orbit_eV": null}, "ground_state": {"method": "r²SCAN", "program": "dft", "energy_above_hull_meV_per_atom": 17, "band_gap_eV": 0.0, "band_gap_with_spin_orbit_eV": 0.0, "magnetic_order": "ferrimagnetic"}, "notes_on_the_results": {"notes": ["The valence top is in the majority spin, and the conduction bottom in the other.", "HSE06's state is the lower of two that were found with the d or f orbitals filled differently, by 13 meV per atom.", "The remaining notes are on the crystal's structure and ground state.", "The ground state's moments on uranium are the spins alone, without the orbital moments that spin–orbit coupling brings. The real moments on uranium, and their order, may be quite different, and in many such metals they vanish."]}, "run_times": {"this_property": ["HSE06 single point with band energies (16 atoms, 40 k-points, bands at 9 k-points, spin-polarised): 32 min on 16 vCPUs (Intel Xeon).", "HSE06 single point with band energies, 2 runs (16 atoms, 40 k-points, spin-polarised): 18 min (bands at 7 k-points) and 18 min (bands at 9 k-points) on 32 vCPUs (Intel Xeon).", "PBEsol+U single point, 3 runs (16 atoms, 12 k-points, spin-polarised): 51 s to 6.5 min each on 4 vCPUs (Intel Xeon), summing to 8.3 min.", "PBEsol+U search for the lowest filling of the orbitals (16 atoms, 12 k-points, spin-polarised, light settings): 8.8 min on 4 vCPUs (Intel Xeon).", "HSE06 single point with band energies, with its SCF unconverged, 2 runs (16 atoms, 40 k-points, spin-polarised): 2.3 min (bands at 9 k-points) and 3.4 min (bands at 7 k-points) on 32 vCPUs (Intel Xeon).", "Together these used 32 vCPU-hours."]}}